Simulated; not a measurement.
{"formula": "Pd3Pb2S2", "space_group": "R-3m", "property": "relaxed structure and formation energy", "method": {"name": "r²SCAN", "program": "dft", "known_error": "On compounds other than oxides and halides in our tests, it missed measured formation enthalpies by 0.06 eV per atom and volumes by 1.6% on average. Its competing phases and elements may have used one too. Put on one zero, their energies agreed within 0.13 meV per atom in nine of ten, but about one magnetic run in fifty ended in another state."}, "notes": ["A learned potential took the relaxation's first steps, and DFT finished it. No distortion of lower symmetry was looked for, except any that an order of spins or orbitals brings, so the crystal may be unstable against one.", "The values with spin–orbit coupling rest on a further run, with no atom moved. All the others leave it out. In our tests on four compounds of Pb, formation energies lay 0.12 eV per atom below measured enthalpies on average without the coupling, and 0.03 below with it.", "The hull is built from a list of measured and predicted phases of these elements, in the same method. Most of those were relaxed by a learned potential and then loosely by DFT, which in a few left the potential's cell as it was.", "In our tests the cohesive energies of 22 transition metals missed by 0.4 eV per atom on average, and a compound carries its elements' errors in proportion.", "Without spin–orbit coupling, which lowers free atoms of Tl, Pb, Bi and Po, the cohesive energy is too high.", "The states at the Fermi level are averaged over about 0.1 eV.", "A label such as Pb1 counts that element's sites, in the structure's order.", "The relaxed crystal is itself among the listed phases, one from the Materials Project."], "values": {"formation_energy_eV_per_atom": -0.485, "energy_above_hull_meV_per_atom": 9, "cohesive_energy_eV_per_atom": 3.89, "band_gap_eV": 0.0, "states_at_fermi_level_per_eV_per_atom": 0.26, "unenhanced_sommerfeld_coefficient_mJ_per_K2_per_mol_of_atoms": 0.61, "density_g_per_cm3": 9.09, "volume_Å3_per_atom": 20.82, "magnetic_order": "none", "formation_energy_with_spin_orbit_eV_per_atom": -0.442, "band_gap_with_spin_orbit_eV": 0.0, "states_at_fermi_level_with_spin_orbit_per_eV_per_atom": 0.28, "dimensions_of_bonding": 3, "is_polar": false, "nearest_neighbours_Å": {"Pd–S": 2.35, "Pd–Pb": 2.89}, "neighbours": {"Pd": "2 S at 2.35 Å (180° apart), 4 Pb (2 at 2.89 and 2 at 3.02 Å) and 4 Pd at 3.02 Å", "Pb1": "6 Pd at 2.89 Å", "Pb2": "6 Pd at 3.02 Å and 2 S at 3.05 Å", "S": "3 Pd at 2.35 Å and 1 Pb at 3.05 Å"}, "lowest_mixture_of_other_formulas": [{"formula": "Pd3Pb", "space_group": "Pm-3m", "share_of_atoms": 0.429, "formation_energy_eV_per_atom": -0.317, "structure_is_from": "the Materials Project"}, {"formula": "PbS", "space_group": "Fm-3m", "share_of_atoms": 0.357, "formation_energy_eV_per_atom": -0.666, "structure_is_from": "the Materials Project"}, {"formula": "PdS", "space_group": "P4_2/m", "share_of_atoms": 0.214, "formation_energy_eV_per_atom": -0.467, "structure_is_from": "the Materials Project"}], "energy_above_that_mixture_meV_per_atom": -11}, "measured": ["Measured on Pd3Pb2S2 (laflammeite, monoclinic): density 9.41 g/cm³ (natural mineral, calculated from X-ray cell)."], "structure": {"cell": {"a": 6.034, "c": 13.865}, "sites": [["Pd", "9d", 0.5, 0, 0.5], ["Pb", "3a", 0, 0, 0], ["Pb", "3b", 0, 0, 0.5], ["S", "6c", 0, 0, 0.2802]], "relaxed_in": "r²SCAN", "before_relaxation": {"source": "a calculated one from the Open Quantum Materials Database", "space_group": "R-3m", "cell": {"a": 6.093, "c": 14.006}, "sites": [["Pd", "9d", 0.5, 0, 0.5], ["Pb", "3a", 0, 0, 0], ["Pb", "3b", 0, 0, 0.5], ["S", "6c", 0, 0, 0.2795]]}}, "notes_on_the_results": {"notes": ["The formation energy is relative to fcc Pd (ferromagnetic in r²SCAN, unlike the real metal; the moments lower it by about 10 meV per atom), fcc Pb and orthorhombic S₈.", "The crystal lies 9 meV per atom above another structure of this formula, one built by analogy with a form of Pd₃Pb₂Te₂, in space group Pmmn. That structure has a formation energy of −0.494 eV per atom and 20.9 Å³ per atom, and is listed with 14 atoms in its primitive cell. On its own mesh of k-points, that structure's gap is zero in r²SCAN.", "No lower state came from starting with parallel spins.", "It has no gap, as the valence and conduction bands overlap, by at least 0.22 eV.", "With spin–orbit coupling it has no gap, as the valence and conduction bands overlap by at least 0.13 eV. Without it there is none, as they overlap by at least 0.22 eV. The two overlaps come from different k-points, so a change in them needn't all be the coupling's."]}, "run_times": {"relaxation_and_ground_state": ["r²SCAN single point, 5 runs (7 atoms): from 8 s (6×6×6 k-mesh, light settings) to 15 s (676 k-points) on 4 vCPUs (AMD EPYC), summing to 53 s.", "r²SCAN relaxation (7 atoms, 7×7×7 k-mesh, 5 steps): 6 s on 16 vCPUs (AMD EPYC).", "r²SCAN single point with band energies, 2 runs (7 atoms, 7×7×7 k-mesh): 8 s (bands at 189 k-points) and 13 s (bands at 582 k-points) on 16 vCPUs (AMD EPYC).", "r²SCAN single point with band energies, 2 runs (7 atoms, 7×7×7 k-mesh): 14 s (bands at 37 k-points) and 16 s (bands at 26 k-points) on 4 vCPUs (AMD EPYC).", "r²SCAN single point with density of states (7 atoms, 5×5×5 k-mesh, 10×10×10 k-mesh for the density of states): 11 s on 4 vCPUs (AMD EPYC).", "r²SCAN+SOC single point with density of states (7 atoms, 5×5×5 k-mesh, 10×10×10 k-mesh for the density of states): 13 s on 16 vCPUs (AMD EPYC).", "r²SCAN+SOC single point with band energies (7 atoms, 5×5×5 k-mesh, bands at 10 k-points): 29 s on 4 vCPUs (AMD EPYC).", "Together these used 19 vCPU-minutes."]}}